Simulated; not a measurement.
{"formula": "VMoRu", "space_group": "P4/nmm", "property": "plasma frequency and Fermi velocity", "method": {"name": "r²SCAN", "program": "The DFT code and BoltzTraP2 26.3.1", "known_error": "In our tests on 28 metals, its plasma frequencies missed the measured ones by 13% in the median and were mostly too high, most of all in the magnets Fe and FeSn, at 1.7 and 2.6 times the measured."}, "notes": ["BoltzTraP2 interpolated the bands from 1416 irreducible k-points. The sums over the Fermi surface are at 300 K, without spin–orbit coupling. The plasma frequency is Drude's, unscreened. All electrons are taken to have one mean free path λ, which isn't calculated. Correlations that make electrons heavier are left out."], "values": {"plasma_frequency_eV": 4.85, "rms_fermi_velocity_1e5_m_per_s": 4.44, "resistivity_times_mean_free_path_1e-16_ohm_m2": 10.0, "lowest_plasma_frequency_eV": 4.38, "highest_plasma_frequency_eV": 5.07, "resistivity_times_mean_free_path_along_best_axis_1e-16_ohm_m2": 8.95, "resistivity_times_mean_free_path_along_worst_axis_1e-16_ohm_m2": 13.0}, "structure": {"origin_choice": 2, "cell": {"a": 3.032, "c": 9.271}, "sites": [["V", "2c", 0.25, 0.25, 0.2424], ["Mo", "2c", 0.25, 0.25, 0.5828], ["Ru", "2c", 0.25, 0.25, 0.8994]], "relaxed_in": "r²SCAN", "starting_structure": "a calculated one from the Alexandria database"}, "ground_state": {"method": "r²SCAN", "program": "dft", "energy_above_hull_meV_per_atom": 85, "magnetic_order": "none"}, "notes_on_the_results": {"notes": ["The plasma frequency is 5.07 eV in the ab plane and 4.38 along c, with a root mean square of 4.85. On their own k-mesh, these sums have 0.65 states per eV and atom at the Fermi level.", "The resistivity times λ is 8.95 × 10⁻¹⁶ Ω m² in the ab plane and 13.0 along c, with a harmonic mean of 10.0."]}, "run_times": {"this_property": ["r²SCAN single point with band energies, 5 runs (6 atoms, 486 k-points): from 8 s (bands at 98 k-points) to 22 s (bands at 320 k-points) on 4 vCPUs, summing to 84 s.", "r²SCAN single point with band energies, 2 runs (6 atoms, 486 k-points): 9 s (bands at 528 k-points) and 24 s (bands at 1,416 k-points) on 16 vCPUs (Intel Xeon).", "BoltzTraP2, band interpolation and Boltzmann transport, 4 runs (6 atoms, 9 bands): from 6 s (98 irreducible k-points) to 15 s (1,416 irreducible k-points) on 4 vCPUs, summing to 36 s.", "Together these used 17 vCPU-minutes."]}}